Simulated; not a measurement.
{"formula": "RbMnP3O9", "space_group": "Pnma", "property": "band gap and magnetic moments under pressure", "method": {"name": "r²SCAN+U (U = 1.7 eV on Mn), from cells of slightly less and more volume with the shape and atoms relaxed, at 0 K", "program": "dft", "known_error": "In our tests of r²SCAN on nine mostly stiff crystals without moments, the gap's dE/d ln V was on average 1.0 eV from the measured one and its dE/dP 7 meV per GPa, though a soft crystal's error per GPa can be many times that, and those tests say nothing of a magnet's slopes."}, "notes": ["The remaining notes are on the crystal's structure and ground state.", "In our tests on oxides of divalent Mn or Ni, the gap in r²SCAN with a U was mostly too narrow, by up to 1.8 eV.", "r²SCAN+U can choose the wrong magnetic order, or give one to a crystal that really has none."], "caution": "Some of these results are doubtful; see the notes after them.", "structure": {"cell": {"a": 9.477, "b": 7.371, "c": 12.204}, "sites": [["Rb", "4c", 0.0973, 0.25, 0.085], ["Mn", "4c", 0.4856, 0.25, 0.7161], ["P", "4c", 0.202, 0.25, 0.5446], ["P", "8d", 0.2464, 0.0472, 0.3488], ["O", "4c", 0.0974, 0.25, 0.6337], ["O", "4c", 0.2913, 0.25, 0.312], ["O", "4c", 0.3568, 0.25, 0.5672], ["O", "8d", 0.1199, 0.0531, 0.8698], ["O", "8d", 0.1427, 0.5224, 0.2682], ["O", "8d", 0.1673, 0.0817, 0.4636]], "relaxed_in": "r²SCAN+U (U = 1.7 eV on Mn)", "starting_structure": "a calculated one from the Materials Cloud three-dimensional crystals database, as copied in the data set Massive Atomic Diversity"}, "values": {"gap_slope_with_pressure_meV_per_GPa": -63.8, "gap_slope_with_log_volume_eV": 2.37, "least_direct_gap_slope_with_log_volume_eV": 2.5, "log_moment_slope_with_log_volume": 0.0, "hydrostatic_bulk_modulus_GPa": 37.2}, "ground_state": {"method": "r²SCAN+U", "program": "dft", "energy_above_hull_meV_per_atom": 0, "band_gap_eV": 4.42, "magnetic_order": "antiferromagnetic", "kind_of_order_is_decided_in_this_method": false}, "notes_on_the_results": {"notes": ["With 2% less and more volume (steps of 0.02 in ln V), and the shape and atoms relaxed, in the same magnetic order, the pressure changes by +0.75 and −0.74 GPa, which is a bulk modulus of 37.2 GPa. Each 1% of volume changes a by 0.75%, b by 0.08% and c by 0.17%.", "The r²SCAN+U gap changes by −44 meV when squeezed and by +51 meV when stretched, so dE/d ln V is 2.37 eV and dE/dP is −63.8 meV per GPa.", "The least direct gap changes by −46 meV when squeezed and by +54 meV when stretched, so its dE/d ln V is 2.50 eV and its dE/dP is −67.1 meV per GPa.", "The integral of the spin density's size, which is 0.36 μB per atom, changes by −0.01% when squeezed and by +0.01% when stretched, so d ln m/d ln V is 0.00.", "Its elastic constants didn't settle whether the structure is mechanically stable, and these results are for it with its symmetry kept.", "The remaining notes are on the crystal's structure and ground state.", "The magnetic order is undecided, since the lowest states are too close to rank with confidence.", "The gap depends on the order: in r²SCAN+U and on the same k-points, another state, with a net moment of 2.5 μB per formula unit, has a gap that is 0.08 eV narrower."]}, "run_times": {"this_property": ["r²SCAN+U relaxation in a fixed cell, 8 runs (56 atoms, 54 k-points, spin-polarised): from 1.7 min (4 steps) to 4.6 min (6 steps) on 16 vCPUs (Intel Xeon), summing to 26 min.", "r²SCAN+U single point with band energies, 3 runs (56 atoms, 54 k-points, bands at 23 k-points, spin-polarised): 63 to 83 s each on 16 vCPUs (Intel Xeon), summing to 3.8 min.", "Together these used 7.9 vCPU-hours."]}}